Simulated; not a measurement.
{"formula": "C16H22N2O20P4Zn3", "space_group": "P-1", "property": "relaxed structure and formation energy", "method": {"name": "r²SCAN+rVV10", "program": "dft", "known_error": "On molecular and organic crystals with hydrogen in our tests, none with a Hubbard U, it put 14 formation energies 0.1 eV per atom below their measured enthalpies, and made volumes 5% too small, on average. Its competing phases and elements may have used any of our builds. Put on one zero, their energies agreed within 0.13 meV per atom in nine of ten, but about one magnetic run in fifty ended in another state."}, "notes": ["The hull is built from a list of measured and predicted phases of these elements, in the same method. Most of those were relaxed by a learned potential and then loosely by DFT, which in a few left the potential's cell as it was.", "The formation energy leaves out zero-point energy, which matters with so much hydrogen, and in our tests those of compounds rich in N–H bonds lay 0.06 to 0.19 eV per atom below their measured enthalpies.", "An organic compound can lie far above the hull and still keep, since its bonds change only over high barriers.", "The groups are judged by their atoms' distances, and leave out bonds to metals.", "A label such as H1 counts that element's sites, in the structure's order.", "The formation energy is relative to N₂ molecules, H₂ molecules, hcp Zn, graphite, black P (measured enthalpies usually start from red P or else from white P, which lies higher) and O₂ molecules.", "Our list of phases has no other structure of this formula, so none was compared.", "The gap in r²SCAN+rVV10 is typically 20 to 30% too narrow, by our tests."], "values": {"formation_energy_eV_per_atom": -0.915, "energy_above_hull_meV_per_atom": 178, "cohesive_energy_eV_per_atom": 4.8, "band_gap_eV": 3.19, "gap_is_direct": true, "least_direct_gap_eV": 3.19, "density_g_per_cm3": 2.27, "volume_Å3_per_atom": 9.64, "magnetic_order": "none", "covalent_groups_of_non_metals_per_formula_unit": {"C7H9NO7P2": 2, "H2O": 2, "C2O4": 1}, "dimensions_of_bonding": 2, "is_polar": false, "nearest_neighbours_Å": {"H–O": 0.97, "N–H": 1.04, "H–C": 1.08, "C–O": 1.24, "C–C": 1.38, "P–O": 1.5, "Zn–O": 1.92}, "neighbours": {"N": "1 H at 1.04 Å and 2 C at 1.34 Å (C–N–C 123°)", "H1, H2, H6, H7, H8 and H9": "1 C at 1.08 to 1.10 Å", "H3": "1 O at 0.97 Å", "H4, H5 and H11": "1 O at 0.98 to 1.00 Å, facing 1 O at 1.57 to 1.74 Å (O–H···O 164 to 177°)", "H10": "1 N at 1.04 Å, facing 1 O at 1.87 Å (N–H···O 177°)", "Zn1": "6 O (2 at 2.03, 2 at 2.07 and 2 at 2.13 Å) [ZnO₆ octahedron, angles 86 to 94°]", "Zn2": "5 O at 1.92 to 2.21 Å", "C1": "2 H at 1.09 and 1.10 Å (108° apart) and 2 C at 1.50 and 1.54 Å (C–C–C 114°)", "C2": "1 O at 1.43 Å, 1 C at 1.54 Å (O–C–C 108°) and 2 P at 1.85 and 1.86 Å", "C3": "3 C (1 at 1.38, 1 at 1.40 and 1 at 1.50 Å)", "C4 and C6": "1 H at 1.08 Å and 2 C at 1.38 to 1.40 Å (C–C–C 119 to 121°)", "C5 and C8": "1 H at 1.08 Å, 1 N at 1.34 Å and 1 C at 1.38 Å (N–C–C 119 to 120°)", "C7": "2 O at 1.24 and 1.27 Å (126° apart) and 1 C at 1.55 Å", "P1 and P2": "3 O at 1.50 to 1.57 Å and 1 C at 1.85 to 1.86 Å", "O1, O4, O5, O6 and O8": "1 P at 1.50 to 1.54 Å and 1 Zn at 1.92 to 2.07 Å (P–O–Zn 121 to 138°)", "O2": "2 H at 0.97 and 0.99 Å (104° apart) and 1 Zn at 2.13 Å", "O3": "1 H at 0.98 Å and 1 C at 1.43 Å", "O7 and O10": "1 C at 1.24 to 1.27 Å and 1 Zn at 2.01 to 2.21 Å (C–O–Zn 107 to 113°)", "O9": "1 H at 1.00 Å and 1 P at 1.57 Å"}, "lowest_mixture_of_other_formulas": [{"formula": "Zn3(PO4)2·4H2O", "space_group": "P-1", "share_of_atoms": 0.373, "formation_energy_eV_per_atom": -1.658, "structure_is_by_analogy": true}, {"formula": "NH4H2PO4", "space_group": "Fdd2", "share_of_atoms": 0.358, "formation_energy_eV_per_atom": -1.296, "structure_is_from": "the Materials Project"}, {"formula": "C", "share_of_atoms": 0.231}, {"formula": "CH4", "space_group": "I-43m", "share_of_atoms": 0.037, "formation_energy_eV_per_atom": -0.258, "structure_is_from": "the Materials Project"}], "energy_above_that_mixture_meV_per_atom": 178}, "measured": ["Measured at 295 K: a = 8.985 Å, b = 9.067 Å, c = 9.880 Å, α = 100.37°, β = 108.90° and γ = 110.55° (Li et al., CrystEngComm, 2012; COD 7208234). The relaxed volume is 4.0% smaller. In the measured cell, the relaxed fractional coordinates put every atom but H within 0.12 Å of its measured place, and every H within 0.27 Å. A measured place of H is often rough, above all where it was found with X-rays, which hardly see H and put it too near the atom that it is bonded to.", "Measured: volume 10.04 Å³/atom (295 K, diffraction)."], "structure": {"cell": {"a": 8.847, "b": 8.827, "c": 9.863, "alpha": 101.36, "beta": 109.01, "gamma": 109.37}, "sites": [["N", "2i", 0.4509, 0.6765, 0.0027], ["H", "2i", 0.0153, 0.6609, 0.072], ["H", "2i", 0.0467, 0.5349, 0.6328], ["H", "2i", 0.0873, 0.8101, 0.8552], ["H", "2i", 0.0993, 0.8531, 0.515], ["H", "2i", 0.1143, 0.2956, 0.223], ["H", "2i", 0.1277, 0.5958, 0.2171], ["H", "2i", 0.2999, 0.5056, 0.0743], ["H", "2i", 0.3378, 0.7582, 0.6779], ["H", "2i", 0.4003, 0.156, 0.0733], ["H", "2i", 0.4402, 0.2829, 0.8947], ["H", "2i", 0.4859, 0.881, 0.3869], ["Zn", "1a", 0, 0, 0], ["Zn", "2i", 0.2589, 0.2418, 0.5279], ["C", "2i", 0.0233, 0.6386, 0.1786], ["C", "2i", 0.0834, 0.8096, 0.3029], ["C", "2i", 0.1482, 0.4975, 0.8465], ["C", "2i", 0.1634, 0.5739, 0.737], ["C", "2i", 0.2974, 0.5539, 0.9811], ["C", "2i", 0.3243, 0.699, 0.7623], ["C", "2i", 0.4264, 0.4865, 0.4235], ["C", "2i", 0.4692, 0.7494, 0.8985], ["P", "2i", 0.086, 0.1053, 0.7357], ["P", "2i", 0.2823, 0.9676, 0.3015], ["O", "2i", 0.0028, 0.0777, 0.3779], ["O", "2i", 0.0131, 0.2348, 0.1217], ["O", "2i", 0.129, 0.7835, 0.4462], ["O", "2i", 0.1501, 0.1172, 0.9012], ["O", "2i", 0.2305, 0.0255, 0.1676], ["O", "2i", 0.2432, 0.2212, 0.7135], ["O", "2i", 0.2696, 0.3954, 0.4017], ["O", "2i", 0.379, 0.1098, 0.4576], ["O", "2i", 0.4041, 0.8765, 0.2862], ["O", "2i", 0.4706, 0.5541, 0.3354]], "relaxed_in": "r²SCAN+rVV10", "before_relaxation": {"source": "a measured one from the Crystallography Open Database", "space_group": "P-1", "cell": {"a": 8.985, "b": 9.067, "c": 9.88, "alpha": 100.37, "beta": 108.9, "gamma": 110.55}, "sites": [["N", "2i", 0.4512, 0.6769, 0.0031], ["H", "2i", 0.0064, 0.6599, 0.0861], ["H", "2i", 0.07, 0.5379, 0.6433], ["H", "2i", 0.0792, 0.787, 0.8685], ["H", "2i", 0.0795, 0.8281, 0.4973], ["H", "2i", 0.1009, 0.2719, 0.2097], ["H", "2i", 0.1068, 0.6037, 0.2097], ["H", "2i", 0.2931, 0.5048, 0.058], ["H", "2i", 0.3405, 0.7507, 0.6889], ["H", "2i", 0.4194, 0.1598, 0.0776], ["H", "2i", 0.4555, 0.2885, 0.9082], ["H", "2i", 0.4648, 0.8893, 0.3754], ["Zn", "1a", 0, 0, 0], ["Zn", "2i", 0.2599, 0.2345, 0.5245], ["C", "2i", 0.0171, 0.6409, 0.1806], ["C", "2i", 0.0767, 0.8085, 0.3016], ["C", "2i", 0.1532, 0.4968, 0.8453], ["C", "2i", 0.1697, 0.5733, 0.7375], ["C", "2i", 0.3001, 0.5541, 0.9807], ["C", "2i", 0.3291, 0.7001, 0.7646], ["C", "2i", 0.425, 0.4882, 0.4256], ["C", "2i", 0.4698, 0.7515, 0.9007], ["P", "2i", 0.0873, 0.1078, 0.7363], ["P", "2i", 0.2765, 0.9637, 0.3023], ["O", "2i", 0.0052, 0.0708, 0.3745], ["O", "2i", 0.016, 0.2309, 0.1224], ["O", "2i", 0.1199, 0.7807, 0.4461], ["O", "2i", 0.1499, 0.1196, 0.901], ["O", "2i", 0.2261, 0.0209, 0.1691], ["O", "2i", 0.2426, 0.2202, 0.7115], ["O", "2i", 0.2716, 0.3926, 0.4045], ["O", "2i", 0.3724, 0.1011, 0.4567], ["O", "2i", 0.394, 0.8754, 0.2874], ["O", "2i", 0.4674, 0.5636, 0.3414]]}}, "notes_on_the_results": {"notes": ["DFT reaches this structure both by itself and after a learned potential has taken the relaxation's first steps. No distortion of lower symmetry was looked for, except any that an order of spins or orbitals brings, so the crystal may be unstable against one.", "Through its 6 O, Zn1 shares corners with 4 P. Through its 5 O, Zn2 shares corners with 3 P. Through its 3 O, P1 shares corners with 3 Zn. Through its 3 O, P2 shares corners with 2 Zn. That count leaves out N and C.", "The strongest bonds, judged by their lengths, form layers, and the shortest contact between those is H–O at 1.57 Å. Between atoms other than H it is O–O at 2.58 Å.", "No moments survive from a start with parallel spins.", "The band gap is direct, at the zone-boundary point k = (0, 0.5, 0). Here k is in the reciprocal axes of the conventional cell."]}, "run_times": {"relaxation_and_ground_state": ["The learned potential PET-MAD, first guess at the structure, which DFT may not use (67 atoms): 47 s on 4 vCPUs (AMD EPYC).", "r²SCAN+rVV10 single point, 2 runs (67 atoms, spin-polarised): 22 s (18 k-points) and 29 s (3×3×3 k-mesh) on 16 vCPUs (AMD EPYC).", "r²SCAN+rVV10 relaxation, 3 runs (67 atoms): from 34 s (12 k-points, 11 steps) to 40 s (18 k-points, 14 steps) on 16 vCPUs (AMD EPYC), summing to 1.9 min.", "r²SCAN+rVV10 single point with band energies, 2 runs (67 atoms, 18 k-points): 12 s (bands at 7 k-points) and 43 s (bands at 76 k-points) on 16 vCPUs (AMD EPYC).", "Together these used 61 vCPU-minutes."]}}